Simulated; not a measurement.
{"fragment": "cyclo[CH2CHCHCHCHCH]", "formula": "C6H7", "face": "tetragonal WSi₂(112)", "about": "Part of a network of reactions for the thermal atomic layer deposition of WSi2 on itself. The slab was cut from the crystal at rev-vdW-DF2's lattice (a = 3.226, c = 7.858 Å), and is 8.4 Å thick, with its lowest 57% of atoms held and Si outermost. In rev-vdW-DF2 it had the lowest surface energy of 19 endings of 9 low-index faces that aren't polar, each in its smallest cell, at chemical potentials midway between those of the film's equilibria with its two neighbouring solids. In rev-vdW-DF2's tests of this slab with Cl, CO and an adatom, a finer k-mesh than the energies' moved an energy of adsorption by up to 0.005 eV (0.3%), a wider cell (where the site was the same) by 0.04 eV (2.4%), and more held layers by 0.09 eV (5.5%), where the percentages are of those energies' mean size. Its outer atoms shift off their symmetric places, in patterns that lie within 0.02 eV a cell of one another. The film is taken to be this form of the crystal, though it may grow in another, or be amorphous.", "method": "Plane-wave PAW DFT. rev-vdW-DF2 made the structures and vibrations, from starts that learned potentials proposed, and r²SCAN+rVV10, optB88-vdW and RPBE are single points on those structures. optB88-vdW is close kin to rev-vdW-DF2, so their agreement shows little, and RPBE has no dispersion, so it binds large fragments too weakly. A star marks what is adsorbed. Each fragment is alone in its cell on a clean face, where a film that grows is crowded and rough. Energies are electronic, with no zero-point energy unless they say so. The slab is W24Si60, with its lowest 48 atoms held, in a cell of 1.24 nm² by 25 Å, with a dipole correction. Its k-mesh is 2×2 shifted for structures and 3×3 for energies, which are extrapolated from a Gaussian smearing of 0.2 eV. Each energy had a search for lower electronic states. rev-vdW-DF2's also tested for a magnet, and the other methods have spin only where it found one. Free molecules and solids were relaxed in rev-vdW-DF2 too, in cells and meshes of their own, and each method has one cutoff for them and the slab. Atoms count as bonded within 1.22 times the sum of their covalent radii plus 0.1 Å, and hollows of different stacking aren't told apart. Wavenumbers are with the slab held still, so by the reduced mass the stretch of a bond to one of its atoms is too low, by up to about half where that atom is much the lighter.", "search": "The learned potential PET-MAD relaxed 112 starts, which were made by docking it at random sites. It then tried 96 changes to the lowest. Another learned potential relaxed 144 more starts. DFT relaxed 5 of the proposed structures.", "known_errors": ["Against 9 binding energies of H, O and small molecules on Ru, Rh and Ir, derived from measurements, the mean absolute error was 0.33 eV (29% of the mean size) in rev-vdW-DF2, 0.49 (43%) in r²SCAN+rVV10, 0.33 (29%) in optB88-vdW and 0.29 (25%) in RPBE. In rev-vdW-DF2, all of them were too strong. RPBE's error is mostly that of NH₃ and two alkanes, which it binds too weakly or not at all. In rev-vdW-DF2, 7 differences between them of over 0.2 eV (0.61 on average) were 25% off, and 100% had the right sign. So rev-vdW-DF2 missed our pass mark (0.2 eV and 25%, with differences under 50% off and 85% right in sign). Trends between faces are barely tested. No measured case had a halogen, a precursor or a large ligand, or was on Mo or a compound.", "A random 75 early fragments were searched again, about three times as hard and from another seed. In rev-vdW-DF2 that found a state over 0.1 eV lower (3% of a mean formation energy) in 6 of them, by at most 0.8 eV. The larger ones among them had had about 50 to 65 starts on PET-MAD, where later ones have 112."], "first_starts_that_became_something_else_on_PET-MAD": {"cyclo[CCHCHCH2CHCH]* + H*": 2, "[CH]1[CH][CH]2[CH2][CH]2[CH]1*": 1, "[CH]1[CH2][CH][CH]2[CH][CH]12*": 1, "cyclo[CCHCH2CHCHCH]* + H*": 1}, "formation_energy_eV": {"reaction": "6 CH4(g) → cyclo[CH2CHCHCHCHCH]* + 8.5 H2(g)", "rev-vdW-DF2": 5.02, "r²SCAN+rVV10": 5.77, "optB88-vdW": 4.96, "RPBE": 6.88, "range": "1.92 eV, 34% of their mean size (0.81 eV without RPBE)", "signs": "agree"}, "in_rev-vdW-DF2": {"bonded": "C to 1 Si (×3)", "bonds_to_the_slab_Å": {"C5–Si(s)": [1.96], "C10–Si(s)": [1.96], "C12–Si(s)": [2.0]}, "own_bonds_Å": {"C1–C3": 1.35, "C3–C5": 1.5, "C5–C7": 1.53, "C7–C10": 1.53, "C1–C12": 1.49, "C10–C12": 1.54}, "bader_charge_e": -1.63, "bader_charges_e": {"C1": -0.05, "C3": -0.05, "C5": -0.57, "C7": 0.05, "C10": -0.55, "C12": -0.52}, "work_function_eV": {"clean": 4.63, "with_it": 4.29}, "largest_move_of_a_slab_atom_Å": 0.37, "poses_and_their_eV_above_it_on_the_structures_mesh": [["C to 1 Si (×3)", 0.0], ["C to 1 Si (×3)", 0.12], ["C to 1 Si (×2)", 0.54], ["C to 1 Si", 0.58], ["C to 1 Si", 0.6]], "structure_Å": "C1 0.00 0.00 2.25; H2 1.06 0.16 2.47; C3 -0.84 1.06 2.26; H4 -0.44 2.06 2.47; C5 -2.31 0.93 2.02; H6 -2.86 1.72 2.54; C7 -2.77 -0.47 2.44; H8 -2.65 -0.58 3.53; H9 -3.84 -0.62 2.21; C10 -1.94 -1.52 1.70; H11 -2.27 -2.54 1.94; C12 -0.42 -1.38 1.90; H13 0.00 -2.12 2.61; Si(s) -2.64 1.21 0.11; Si(s) -2.16 -1.32 -0.24; Si(s) 0.36 -1.80 0.10"}, "run_times": ["a search for a fragment's poses with the learned potential PET-MAD (97 atoms): 1,042 s on 16 vCPUs (Intel Xeon).", "relaxations with a learned potential, and not DFT (97 atoms): 9 s on one shared H100.", "rev-vdW-DF2 relaxation of a slab, 6 runs (84 to 97 atoms): 26 to 266 s each on 16 vCPUs (AMD EPYC, Intel Xeon).", "rev-vdW-DF2 single point on a slab, with a search for lower electronic states, 3 runs (84 to 97 atoms): 16 to 240 s each on 16 vCPUs (AMD EPYC).", "r²SCAN+rVV10 single point on a slab, with a search for lower electronic states, 2 runs (84 to 97 atoms): 82 to 149 s each on 16 vCPUs (AMD EPYC).", "optB88-vdW single point on a slab, with a search for lower electronic states, 2 runs (84 to 97 atoms): 29 to 37 s each on 16 vCPUs (AMD EPYC).", "RPBE single point on a slab, with a search for lower electronic states, 2 runs (84 to 97 atoms): 19 to 53 s each on 16 vCPUs (AMD EPYC).", "rev-vdW-DF2 force constants of an adsorbate by finite differences in the DFT code, 3 runs (97 atoms): 352 to 387 s each on 16 vCPUs (AMD EPYC)."]}